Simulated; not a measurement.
{"formula": "TlUF6", "space_group": "Fm-3m", "property": "refractive index and optical absorption", "method": {"name": "r²SCAN+U by independent particles, moved to HSE06's gap, without excitons, local fields, phonons or spin–orbit coupling", "program": "dft", "known_error": "We have no test on magnets, and in our tests on 54 other crystals with direct gaps over 1.2 eV, it missed the refractive index measured below the gap by 3% on average."}, "notes": ["In a magnet one shift for all transitions is crude, and those within an ion's own shell, which colour many such crystals, are missing. With Tl and uranium, spin–orbit coupling could lower the edge by anything from almost nothing to about 1.2 eV, and no value from this spectrum is corrected for that. If p, d or f levels of Tl and uranium form a band edge, spin–orbit coupling mixes them, which can brighten a weak or forbidden transition, though not one that parity forbids. r²SCAN+U misplaces the f levels of uranium, so the transitions from or to them are unreliable.", "Spin–orbit coupling, which is left out, splits a partly filled f shell, and may change the gap and this spectrum markedly.", "The onsets share the error of HSE06's gap. We have no test on such magnets, and in our tests on four magnetic dioxides of actinides HSE06 missed the measured gap by 0.3 eV on average.", "The remaining notes are on the crystal's structure and ground state.", "The ground state's moments on uranium are the spins alone, without the orbital moments that spin–orbit coupling brings. The real moments on uranium, and their order, may be quite different, or they may vanish.", "In our tests on UO₂, CeO₂ and CeF₃, the gap in r²SCAN+U was about 1 to 3 eV too narrow (against the measured gaps in Chen and Kaltsoyannis, J. Phys. Chem. C 126, 11426, 2022; Lukens et al., Chemical Science, 2023; and Itoh et al., Journal of Luminescence, 2009).", "With spin–orbit coupling a gap in r²SCAN+U is usually too narrow, so it needn't be nearer the real one than the gap without.", "r²SCAN+U can choose the wrong magnetic order, or give one to a crystal that really has none."], "caution": "The crystal's structure or ground state is in some doubt; see the notes after the results.", "structure": {"cell": {"a": 9.727}, "sites": [["Tl", "4a", 0, 0, 0], ["U", "4b", 0.5, 0.5, 0.5], ["F", "24e", 0.286, 0, 0]], "relaxed_in": "r²SCAN+U (U = 1 eV on uranium)", "starting_structure": "a calculated one from the Alexandria database"}, "values": {"refractive_index_at_long_wavelengths": 1.44, "electronic_permittivity": 2.08, "refractive_index_at_589_nm": 1.46, "abbe_number": 36, "onset_of_direct_absorption_at_1_per_μm_eV": 5.39, "onset_above_band_gap_eV": 1.04, "onset_of_direct_absorption_at_10_per_μm_eV": 5.44, "direct_absorption_at_589_nm_per_μm": 0, "efficiency_of_an_ideal_solar_cell_0.5_μm_thick_by_direct_absorption_percent": 0.0}, "ground_state": {"method": "r²SCAN+U", "program": "dft", "energy_above_hull_meV_per_atom": 13, "magnetic_order": "ferromagnetic", "kind_of_order_is_decided_in_this_method": false}, "notes_on_the_results": {"notes": ["Every transition is moved up by 1.31 eV, which makes the least direct gap 4.35 eV, as in HSE06. That is also its band gap.", "The transition across r²SCAN+U's least direct gap, at X, is forbidden or nearly so: its Kane energy 2|p|²/m is under 0.01 eV. The first transition at that point whose mean Kane energy is 1 eV or more lies 1.41 eV higher.", "Direct absorption that is under 1 per μm, but can still matter in a thick piece, begins at the least direct gap of 4.35 eV.", "Up to 11 eV, the mean ε₂, smoothed by 0.1 eV, has 6 peaks, of which the lowest in energy and the most prominent are 1.7 at 5.6 eV, 1.1 at 6.2 eV, 2.4 at 7.2 eV and 4.4 at 9.0 eV.", "The remaining notes are on the crystal's structure and ground state.", "The crystal lies 13 meV per atom above another structure of this formula, one from our own calculations in space group R-3m.", "The magnetic order is undecided, since the lowest states are too close to rank with confidence."]}, "run_times": {"this_property": ["HSE06 single point with band energies, 2 runs (8 atoms, 3×3×3 k-mesh, bands at 3 k-points, spin-polarised): 21 to 41 s each on 16 vCPUs.", "PBEsol+U single point, 2 runs (8 atoms, 16 k-points, spin-polarised): 2 to 3 s each on 4 vCPUs (AMD EPYC).", "PBEsol+U search for the lowest filling of the orbitals (8 atoms, 16 k-points, spin-polarised, light settings): 13 s on 4 vCPUs (AMD EPYC).", "r²SCAN+U single point with independent-particle optics, 2 runs (8 atoms, 6×6×6 k-mesh, spin-polarised): 17 s (1 k-point for the optics, 30 empty bands) and 85 s (54 empty bands, k·p interpolation between the k-points) on 4 vCPUs (AMD EPYC).", "Together these used 25 vCPU-minutes."]}}